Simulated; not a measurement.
{"formula": "LaRuSb2", "space_group": "P4/nmm", "property": "electric field gradients and quadrupole couplings", "method": {"name": "r²SCAN+rVV10", "program": "dft", "known_error": "In our tests on 74 crystals, 83 quadrupole couplings of various elements lay typically 10% from the measured ones, and within 25% four times in five, though small ones can be far off."}, "notes": ["The gradients are for atoms at rest. Vzz is the tensor's principal value of largest size. A coupling is the size of eQVzz/h, for the isotope's tabulated quadrupole moment Q (Stone, IAEA, INDC(NDS)-0833, 2021). A site's number counts its element's sites in the structure's order.", "Spin–orbit coupling is left out, which can move the gradients at and beside Sb. In our tests it moved some heavy elements' by next to nothing, and Bi's in Bi₂Se₃ by over half."], "caution": "Some of these results are doubtful; see the notes after them.", "values": {"sites": {"La": {"Vzz_1e21_V_per_m2": -6.43, "asymmetry": 0.0, "isotope": "139La", "quadrupole_coupling_size_MHz": 32.0, "highest_NQR_line_MHz": 6.86}, "Ru": {"Vzz_1e21_V_per_m2": 0.05, "asymmetry": 0.0, "isotope": "101Ru", "quadrupole_coupling_size_MHz": 0.591, "highest_NQR_line_MHz": 0.177}, "Sb1": {"Vzz_1e21_V_per_m2": -38.5, "asymmetry": 0.0, "Vzz_axis": "along c", "isotope": "121Sb", "quadrupole_coupling_size_MHz": 506, "highest_NQR_line_MHz": 152}, "Sb2": {"Vzz_1e21_V_per_m2": -1.63, "asymmetry": 0.0, "Vzz_axis": "along c", "isotope": "121Sb", "quadrupole_coupling_size_MHz": 21.4, "highest_NQR_line_MHz": 6.43}}}, "structure": {"origin_choice": 2, "cell": {"a": 4.428, "c": 10.21}, "sites": [["La", "2c", 0.25, 0.25, 0.2482], ["Ru", "2a", 0.75, 0.25, 0], ["Sb", "2b", 0.75, 0.25, 0.5], ["Sb", "2c", 0.25, 0.25, 0.8644]], "relaxed_in": "r²SCAN+rVV10", "starting_structure": "a calculated one from the Alexandria database"}, "ground_state": {"method": "r²SCAN+rVV10", "program": "dft", "energy_above_hull_meV_per_atom": 63, "magnetic_order": "none"}, "notes_on_the_results": {"notes": ["By Löwdin's projections, Sb1's p orbital along the axis of Vzz holds 1.39 electrons, and the two across it 1.01 each on average; Sb2's p orbital along the axis of Vzz holds 1.17 electrons, and the two across it 1.12 each on average. These counts move charge from anions to cations, so they compare only between sites with like neighbours, and to about 0.03 electron. In our tests such counts followed large changes of a gradient, but not always those of about 10%.", "At La and Ru, a coarser mesh of k-points may change the gradient by up to a quarter, or by 0.04 × 10²¹ V/m² where it is small."]}, "run_times": {"this_property": ["r²SCAN+rVV10 single point with electric field gradients, 2 runs (8 atoms): 10 s (968 k-points) and 18 s (1,960 k-points) on 16 vCPUs (AMD EPYC).", "r²SCAN+rVV10 single point (8 atoms, 432 k-points): 28 s on 4 vCPUs (AMD EPYC).", "Together these used 9.3 vCPU-minutes."]}}